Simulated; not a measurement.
{"formula": "Li4VCl6F", "space_group": "R3m", "property": "refractive index and optical absorption", "method": {"name": "r²SCAN+U by independent particles, moved to HSE06's gap, without excitons, local fields, phonons or spin–orbit coupling", "program": "dft", "known_error": "We have no test on magnets, and in our tests on 54 other crystals with direct gaps over 1.2 eV, it missed the refractive index measured below the gap by 3% on average."}, "notes": ["In a magnet one shift for all transitions is crude, and those within an ion's own shell, which colour many such crystals, are missing.", "The onsets share the error of HSE06's gap. In our tests on 44 magnetic insulators of 3d metals, HSE06 missed the measured gap, mostly an edge of absorption, by 0.7 eV on average, and was usually too wide.", "Coordinates of k are in the reciprocal axes of the conventional cell.", "The remaining notes are on the crystal's structure and ground state.", "In our tests on five chlorides and bromides, the gap in r²SCAN with a U was up to 1.5 eV too narrow. We have tested no fluoride, whose gap may be several eV too narrow.", "r²SCAN+U can choose the wrong magnetic order, or give one to a crystal that really has none.", "With a U, an order of the d orbitals can distort a crystal far more than it really does."], "caution": "The crystal's structure or ground state is in some doubt; see the notes after the results.", "structure": {"cell": {"a": 7.162, "c": 17.442}, "sites": [["Li", "3a", 0, 0, 0], ["Li", "9b", 0.1424, 0.8576, 0.8571], ["V", "3a", 0, 0, 0.6416], ["Cl", "9b", 0.1581, 0.8419, 0.7214], ["Cl", "9b", 0.1748, 0.8252, 0.2304], ["F", "3a", 0, 0, 0.8926]], "relaxed_in": "r²SCAN+U (U = 1 eV on V)", "starting_structure": "a calculated one, made by putting other elements into a structure from the Materials Project or the Crystallography Open Database and relaxing it with the learned potential PET-OMat"}, "values": {"refractive_index_at_long_wavelengths": 1.64, "electronic_permittivity": 2.7, "refractive_index_at_589_nm": 1.67, "refractive_index_at_589_nm_by_polarisation": {"across c": 1.68, "along c": 1.67}, "abbe_number": 26, "onset_of_direct_absorption_at_1_per_μm_eV": 3.14, "onset_above_band_gap_eV": 0.2, "onset_of_direct_absorption_at_10_per_μm_eV": 5.14, "direct_absorption_at_589_nm_per_μm": 0, "efficiency_of_an_ideal_solar_cell_0.5_μm_thick_by_direct_absorption_percent": 1.4}, "ground_state": {"method": "r²SCAN+U", "program": "dft", "energy_above_hull_meV_per_atom": 47, "magnetic_order": "ferromagnetic", "kind_of_order_is_decided_in_this_method": false}, "notes_on_the_results": {"notes": ["Every transition is moved up by 1.47 eV, which makes the least direct gap 3.11 eV, as in HSE06. The band gap in HSE06 is 2.94 eV, and without phonons nothing is absorbed between the two.", "The transition across r²SCAN+U's least direct gap, at the zone-boundary point k = (0, 0.5, 1), is forbidden or nearly so: its Kane energy 2|p|²/m is under 0.01 eV. No transition at that point up to 3.0 eV higher has a mean Kane energy of 1 eV.", "Some polarisation reaches 1 per μm at 3.13 eV, and at 3.23 eV all of them do, a spread of 0.09 eV. By axis, it is first reached at 3.13 eV across c and 3.23 eV along c. In between, the strongest absorption falls back to 1.5 per μm, at 3.22 eV.", "Up to 10 eV, the mean ε₂, smoothed by 0.1 eV, has 5 peaks, of which the lowest in energy and the most prominent are 0.55 at 4.4 eV, 1.8 at 6.1 eV, 2.5 at 7.4 eV and 1.5 at 8.2 eV.", "Sunlight (AM1.5G) offers 2.2 mA/cm² above the band gap of 2.94 eV, of which a film 500 nm thick on a mirror, with no reflection at its front, absorbs 0.6 by direct transitions. With only the radiative loss of a perfect absorber with that gap, a film's efficiency would be 1.4%.", "The remaining notes are on the crystal's structure and ground state.", "The crystal's structure is within 0.1 Å of space group F-43m.", "The crystal's relaxation began in space group F-43m with 12 atoms in the primitive cell, and didn't keep that symmetry.", "The magnetic order is undecided, since the lowest states are too close to rank with confidence. The spins lie 7.1 Å or more apart and hardly couple, so they would be paramagnetic at all but the lowest temperatures.", "The gap depends on the order: in r²SCAN+U and on the same k-points, another state, with opposed spins and no net moment, has a gap that is 0.13 eV wider."]}, "run_times": {"this_property": ["HSE06 single point with band energies (12 atoms, 3×3×3 k-mesh, bands at 3 k-points, spin-polarised): 40 s on 16 vCPUs (Intel Xeon).", "r²SCAN+U single point with independent-particle optics (12 atoms, 6×6×6 k-mesh, 93 bands, k·p interpolation between the k-points, spin-polarised): 43 s on 16 vCPUs (Intel Xeon).", "r²SCAN+U single point with independent-particle optics (12 atoms, 6×6×6 k-mesh, 1 k-point for the optics, 26 empty bands, spin-polarised): 32 s on 16 vCPUs (Intel Xeon).", "Together these used 31 vCPU-minutes."]}}